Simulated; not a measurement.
{"formula": "RbPbAsCl6", "space_group": "P312", "property": "spin–orbit splittings at the band edges", "method": {"name": "r²SCAN with spin–orbit coupling", "program": "dft", "known_error": "In our tests on 11 semiconductors with no atom heavier than tellurium, r²SCAN's split-off energies were typically 5% under the measured ones (in Carrier and Wei, arXiv:cond-mat/0403409), while its gaps are usually too narrow, and its spin splittings have had only one test against measurement (Sakano et al., arXiv:1205.3005)."}, "notes": ["The bands, and so the gap, were made self-consistent with spin–orbit coupling, with no atom moved.", "The remaining notes are on the crystal's structure and ground state.", "Without spin–orbit coupling, the gap in r²SCAN+rVV10 of a halide of Tl or Pb is typically about 10% too narrow.", "With spin–orbit coupling a gap in r²SCAN+rVV10 is usually too narrow, so it needn't be nearer the real one than the gap without."], "caution": "Some of these results are doubtful; see the notes after them.", "values": {"r²SCAN_gap_without_the_coupling_eV": 3.4, "r²SCAN_gap_with_the_coupling_eV": 3.17, "valence_top_at": "A", "conduction_bottom_at": "A", "valence_spin_splitting_meV": 0, "valence_spin_splitting_coefficient_α_eV_Å": "under 0.05", "conduction_spin_splitting_meV": 0, "conduction_spin_splitting_coefficient_α_eV_Å": 0.06}, "structure": {"cell": {"a": 7.077, "c": 6.743}, "sites": [["Rb", "1a", 0, 0, 0], ["Pb", "1d", "1/3", "2/3", 0.5], ["As", "1f", "2/3", "1/3", 0.5], ["Cl", "6l", 0.3894, 0.0402, 0.721]], "relaxed_in": "r²SCAN+rVV10", "starting_structure": "a calculated one from the Alexandria database"}, "ground_state": {"method": "r²SCAN+rVV10", "program": "dft", "energy_above_hull_meV_per_atom": 103, "magnetic_order": "none"}, "notes_on_the_results": {"notes": ["Without the coupling, the conduction edge at A has three levels within 532 meV. With it, the second pair of levels there lies 701 meV higher than the first, and the third 853 meV higher. The closest fit to one threefold level has a split-off energy of 581 meV. That doesn't count as a value, since levels so far apart may be unrelated, and fit by chance.", "Without the coupling, the valence edge isn't a threefold level that lies clear of the other bands, so it gets no split-off energy.", "Spins at the valence edge: the band's two branches lie within 1 meV of each other. Near A they have no splitting that is linear in k, or one with a coefficient under 0.05 eV Å. The fit gives about 0.007, which is too small to be resolved here.", "Spins at the conduction edge: the band's two branches lie within 1 meV of each other. Near A they part by 2αk, with a linear coefficient α of 0.06 eV Å across [0 0 1] and next to nothing along it. The spins point towards the point or away from it, in a radial pattern. Their component along any one axis makes up at most 50% of their squared length, with each direction of k weighted by its splitting squared. Rashba's pattern makes up 0% of the spins' squared length, with the same weights."]}, "run_times": {"this_property": ["r²SCAN single point, 2 runs (9 atoms): 9 s (4×4×4 k-mesh) and 11 s (150 k-points) on 4 vCPUs (Intel Xeon).", "r²SCAN single point with band energies, 2 runs (9 atoms, 4×4×4 k-mesh): 8 s (bands at 3 k-points) and 11 s (bands at 34 k-points) on 4 vCPUs (Intel Xeon).", "r²SCAN+SOC single point with band energies (9 atoms, 4×4×4 k-mesh, with a search for the band edges over many further k-points): 24 s on 16 vCPUs (Intel Xeon).", "Together these used 9.0 vCPU-minutes."]}}